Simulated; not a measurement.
{"formula": "Sc3ZrCu4", "space_group": "P4/mmm", "property": "plasma frequency and Fermi velocity", "method": {"name": "r²SCAN", "program": "The DFT code and BoltzTraP2 26.3.1", "known_error": "In our tests on 28 metals, its plasma frequencies missed the measured ones by 13% in the median and were mostly too high, most of all in the magnets Fe and FeSn, at 1.7 and 2.6 times the measured."}, "notes": ["BoltzTraP2 interpolated the bands from 162 irreducible k-points. The sums over the Fermi surface are at 300 K, without spin–orbit coupling. The plasma frequency is Drude's, unscreened. All electrons are taken to have one mean free path λ, which isn't calculated. Correlations that make electrons heavier are left out.", "These are the figures of the magnetic order that is given, and can change much with that order.", "The remaining notes are on the crystal's structure and ground state.", "r²SCAN can give a metal moments that are too large, or that the real one lacks, and can choose the wrong order."], "caution": "The crystal's structure or ground state is in some doubt; see the notes after the results.", "structure": {"cell": {"a": 3.235, "c": 13.03}, "sites": [["Sc", "1a", 0, 0, 0], ["Sc", "2g", 0, 0, 0.2481], ["Zr", "1b", 0, 0, 0.5], ["Cu", "2h", 0.5, 0.5, 0.1237], ["Cu", "2h", 0.5, 0.5, 0.3717]], "relaxed_in": "r²SCAN", "starting_structure": "a calculated one from the Alexandria database"}, "values": {"plasma_frequency_eV": 4.4, "rms_fermi_velocity_1e5_m_per_s": 4.5, "resistivity_times_mean_free_path_1e-16_ohm_m2": 12.1, "lowest_plasma_frequency_eV": 3.89, "highest_plasma_frequency_eV": 4.63, "resistivity_times_mean_free_path_along_best_axis_1e-16_ohm_m2": 10.7, "resistivity_times_mean_free_path_along_worst_axis_1e-16_ohm_m2": 16.0, "spin_polarisation_of_current_percent": -27}, "ground_state": {"method": "r²SCAN", "program": "dft", "energy_above_hull_meV_per_atom": 17, "magnetic_order": "ferromagnetic", "kind_of_order_is_decided_in_this_method": false}, "notes_on_the_results": {"notes": ["The plasma frequency is 4.63 eV in the ab plane and 3.89 along c, with a root mean square of 4.40.", "The resistivity times λ is 10.7 × 10⁻¹⁶ Ω m² in the ab plane and 16.0 along c, with a harmonic mean of 12.1.", "The mean plasma frequency is 2.65 eV for the majority spin and 3.51 eV for the minority spin, which add in squares. In these sums the two spins have 0.33 and 0.30 states per eV and atom, with root-mean-square velocities of 3.75 and 5.20 × 10⁵ m/s. With one relaxation time, the current's spin polarisation is 27%, in favour of the minority spin.", "The remaining notes are on the crystal's structure and ground state.", "The magnetic order is undecided, since the lowest states are too close to rank with confidence."]}, "run_times": {"this_property": ["r²SCAN single point with band energies, 3 runs (8 atoms, 676 k-points, spin-polarised): from 13 s (bands at 72 k-points) to 29 s (bands at 320 k-points) on 16 vCPUs (AMD EPYC), summing to 58 s.", "BoltzTraP2, band interpolation and Boltzmann transport, 2 runs (8 atoms, 14 bands): 8 s (72 irreducible k-points) and 14 s (162 irreducible k-points) on 4 vCPUs (AMD EPYC).", "Together these used 17 vCPU-minutes."]}}